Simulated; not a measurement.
{"formula": "RbLi(NO3)2", "space_group": "C2/c", "property": "refractive index and optical absorption", "method": {"name": "r²SCAN by independent particles, moved to HSE06's gap, without excitons, local fields, phonons or spin–orbit coupling", "program": "dft", "known_error": "In our tests on 54 crystals with direct gaps over 1.2 eV, it missed the refractive index measured below the gap by 3% on average, while Abbe numbers were about a quarter too high, and absorption near the edge was often only half the measured."}, "notes": ["Local fields, which are strong in a molecule or a molecular ion, would lower the index most along its bonds, and can halve the birefringence.", "The nitrate ion also absorbs light near 4.1 eV, by an excitation within the ion, which a band gap leaves out (in water at 303 nm: Holliman et al., 2017, Sci. Rep. 7, 11105).", "Coordinates of k are in the reciprocal axes of the conventional cell.", "The remaining notes are on the crystal's structure and ground state.", "The gap in r²SCAN is typically 20 to 30% too narrow, by our tests."], "values": {"refractive_index_at_long_wavelengths": 1.55, "electronic_permittivity": 2.39, "refractive_index_at_589_nm": 1.56, "refractive_index_at_589_nm_by_polarisation": {"at 28° from c": 1.38, "along b": 1.65, "at 46° from a": 1.65}, "birefringence_at_long_wavelengths": 0.26, "birefringence_at_589_nm": 0.277, "abbe_number": 43, "onset_of_direct_absorption_at_1_per_μm_eV": 5.54, "onset_above_band_gap_eV": 0.21, "onset_of_direct_absorption_at_10_per_μm_eV": 6.63, "direct_absorption_at_589_nm_per_μm": 0, "efficiency_of_an_ideal_solar_cell_0.5_μm_thick_by_direct_absorption_percent": 0.0}, "structure": {"cell": {"a": 8.256, "b": 11.63, "c": 6.261, "beta": 108.15}, "sites": [["Rb", "4e", 0, 0.1398, 0.25], ["Li", "4e", 0, 0.5651, 0.25], ["N", "8f", 0.1971, 0.3853, 0.2113], ["O", "8f", 0.0613, 0.3671, 0.054], ["O", "8f", 0.2008, 0.1937, 0.7143], ["O", "8f", 0.2256, 0.4848, 0.2961]], "relaxed_in": "r²SCAN", "starting_structure": "a calculated one from the Alexandria database"}, "ground_state": {"method": "r²SCAN", "program": "dft", "energy_above_hull_meV_per_atom": 28, "magnetic_order": "none"}, "notes_on_the_results": {"notes": ["Every transition is moved up by 1.51 eV, which makes the least direct gap 5.34 eV, as in HSE06. That is also its band gap, to within 0.02 eV.", "The transition across r²SCAN's least direct gap, at a point near k = (0.28, 1, −0.11), is forbidden or nearly so: its Kane energy 2|p|²/m is under 0.01 eV. The first transition at that point whose mean Kane energy is 1 eV or more lies 1.40 eV higher.", "Some polarisation reaches 1 per μm at 5.50 eV, and at 5.70 eV all of them do, a spread of 0.20 eV. The first polarisation lies at 53° from a and the last at 30° from c, 85° apart. In between, the strongest absorption falls back to 1.7 per μm, at 5.60 eV.", "Up to 12 eV, the mean ε₂, smoothed by 0.1 eV, has peaks of 0.12 at 5.8 eV and 5.8 at 7.4 eV.", "The onsets share the error of HSE06's gap. In our tests on crystals other than halides to which it gave 4 to 6 eV, HSE06 missed 14 measured band gaps by 0.4 eV on average, nearly always too narrow, and 28 edges of absorption by as much, either way."]}, "run_times": {"this_property": ["HSE06 single point with band energies (20 atoms, 3×3×3 k-mesh, bands at 8 k-points): 24 s on 16 vCPUs (Intel Xeon).", "r²SCAN single point with independent-particle optics (20 atoms, 60 k-points, 30-point k-mesh for the optics, 119 bands, k·p interpolation between the k-points): 56 s on 4 vCPUs (Intel Xeon).", "r²SCAN single point with independent-particle optics (20 atoms, 60 k-points, 1 k-point for the optics, 36 empty bands): 22 s on 4 vCPUs (Intel Xeon).", "Together these used 12 vCPU-minutes."]}}